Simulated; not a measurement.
{"formula": "SrCaPd10", "space_group": "Pmmm", "property": "electric field gradients and quadrupole couplings", "method": {"name": "r²SCAN", "program": "our DFT code", "known_error": "In our tests on 74 crystals, 83 quadrupole couplings of various elements lay typically 10% from the measured ones, and within 25% four times in five, though small ones can be far off."}, "notes": ["The gradients are for atoms at rest. Vzz is the tensor's principal value of largest size. A coupling is the size of eQVzz/h, for the isotope's tabulated quadrupole moment Q (Stone, IAEA, INDC(NDS)-0833, 2021). A site's number counts its element's sites in the structure's order."], "caution": "Some of these results are doubtful; see the notes after them.", "structure": {"cell": {"a": 4.41, "b": 5.349, "c": 9.274}, "sites": [["Sr", "1a", 0, 0, 0], ["Ca", "1g", 0, 0.5, 0.5], ["Pd", "1d", 0.5, 0, 0.5], ["Pd", "1f", 0.5, 0.5, 0], ["Pd", "2q", 0, 0, 0.3379], ["Pd", "2r", 0, 0.5, 0.1726], ["Pd", "4v", 0.5, 0.2507, 0.2524]], "relaxed_in": "r²SCAN", "starting_structure": "a calculated one from the Alexandria database"}, "values": {"sites": {"Sr": {"Vzz_1e21_V_per_m2": 4.83, "asymmetry": 0.02, "isotope": "87Sr", "quadrupole_coupling_size_MHz": 35.6, "highest_NQR_line_MHz": 5.94}, "Ca": {"Vzz_1e21_V_per_m2": 2.65, "asymmetry": 0.03, "Vzz_axis": "along a", "isotope": "43Ca", "quadrupole_coupling_size_MHz": 2.62, "highest_NQR_line_MHz": 0.561}, "Pd1": {"Vzz_1e21_V_per_m2": 0.73, "asymmetry": 0.4, "isotope": "105Pd", "quadrupole_coupling_size_MHz": 11.6, "highest_NQR_line_MHz": 3.39}, "Pd2": {"Vzz_1e21_V_per_m2": 1.78, "asymmetry": 0.84, "isotope": "105Pd", "quadrupole_coupling_size_MHz": 28.4, "highest_NQR_line_MHz": 7.72}, "Pd3": {"Vzz_1e21_V_per_m2": -0.48, "asymmetry": 0.5, "isotope": "105Pd", "quadrupole_coupling_size_MHz": 7.68, "highest_NQR_line_MHz": 2.21}, "Pd4": {"Vzz_1e21_V_per_m2": -1.55, "asymmetry": 0.17, "isotope": "105Pd", "quadrupole_coupling_size_MHz": 24.7, "highest_NQR_line_MHz": 7.36}, "Pd5": {"Vzz_1e21_V_per_m2": 1.06, "asymmetry": 0.56, "isotope": "105Pd", "quadrupole_coupling_size_MHz": 16.9, "highest_NQR_line_MHz": 4.81}}}, "ground_state": {"method": "r²SCAN", "program": "our DFT code", "energy_above_hull_meV_per_atom": 7, "magnetic_order": "none"}, "notes_on_the_results": {"notes": ["The gradient at Pd1, Pd2, Pd3, Pd4 and Pd5 is what is left of large parts that cancel. In our repeats of gradients over 0.3 × 10²¹ V/m² that passed our other checks, our DFT code's and VASP's sizes differed by over a quarter at 3 of 36 sites of Pd and 12 of 55 of Pt.", "At Sr, Pd1, Pd2, Pd3, Pd4 and Pd5, a coarser mesh of k-points may change the gradient by up to a quarter, or by 0.04 × 10²¹ V/m² where it is small.", "Where the asymmetry is near 1, Vzz's sign and axis say little."]}, "run_times": {"this_property": ["Our DFT code, r²SCAN single point with electric field gradients (12 atoms, 880 k-points): 19 s on 16 vCPUs (AMD EPYC).", "Our DFT code, r²SCAN single point with electric field gradients (12 atoms, 392 k-points): 26 s on 4 vCPUs (AMD EPYC).", "Together these used 6.8 vCPU-minutes."]}}